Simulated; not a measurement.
{"series": "Guests in place of Ru at 0.0 and 3.9 Å in Ru(10-15)", "what_changes": "the guest", "about": "These values are gathered from the members' own records, and the series may have further members that aren't given here. A pair of members is compared in the methods that have both. The methods disagree on it if two put it in opposite orders, each by more than any stated margin, and it's otherwise too close to tell if one is within that margin. Signs are counted likewise. A percentage is null where the mean size is within the margin. Agreement between methods doesn't show that they're right.", "quantities": [{"quantity": "the formation energy at the inner site, in eV", "methods_and_checks": ["Plane-wave PAW DFT in VASP 6.6.1, with its usual datasets at 450 eV. rev-vdW-DF2 made the structures, from the proposals of the learned potential PET-MAD. RPBE, BEEF-vdW and r²SCAN+rVV10 are single points on those, with all lengths scaled to each one's own lattice. The face is an ideal one, in a small cell with no other defect, and energies are electronic unless they say otherwise. The outer site is that element's outermost, and the inner one the deepest that was calculated on the same sublattice, each with its depth under the face's outermost atoms. B, C, N, O, P, S, the halogens, Ga, As, In and Sb are counted from their hydrides less H2, H from H2, Mn from its free atom, and the rest from their solids. Our check against measurements, mostly quoted ones, had only lone atoms in pure metals, with no halogen and only two on a lattice site. It added the interstitials' zero-point energies. For the deepest H's energy against the enthalpy of solution in the bulk, in 14 cases (H), rev-vdW-DF2 was off by a mean 0.11 eV (24% of their mean size), and by 21% in the changes between them, which met our mark. The first figure is 42% in RPBE, 52% in BEEF-vdW and 23% in r²SCAN+rVV10. For the face's state against the deepest, beside the enthalpy of segregation, in 15 cases (C, S, Si and H), rev-vdW-DF2 was off by a mean 0.29 eV (23% of their mean size), and by 56% in the changes between them, which missed our mark. The first figure is 25% in RPBE, 25% in BEEF-vdW and 30% in r²SCAN+rVV10. Those on a lattice site were off by 0.70 eV (50%) and 0.75 eV (79%), against measurements that we had marked beforehand as weak."], "members": [{"member": "H", "note": "At 0.0 Å the guest lies 1.8 Å off the site, at the side of the vacancy, whose own cost these energies include. At 3.9 Å the guest lies 1.4 Å off the site, at the side of the vacancy, whose own cost these energies include. The state at 0.8 Å isn't the lowest that was found. A structure with the guest over 2.4 Å from the site lies 0.06 eV lower, in rev-vdW-DF2 on the structures' mesh, and such structures weren't sought for themselves. The state at 2.3 Å isn't the lowest that was found. A structure with the guest over 2.4 Å from the site lies 0.27 eV lower, in rev-vdW-DF2 on the structures' mesh, and such structures weren't sought for themselves.", "rev-vdW-DF2": 2.56, "RPBE": 2.46, "BEEF-vdW": 2.63, "r²SCAN+rVV10": 2.54}, {"member": "B", "r²SCAN+rVV10": 1.0}, {"member": "C", "note": "At 0.0 Å the guest lies 0.8 Å off the site, beside or over the vacancy, rather than in it. At 3.9 Å the guest lies 1.8 Å off the site, beside or over the vacancy, rather than in it.", "rev-vdW-DF2": 4.28, "RPBE": 4.38, "BEEF-vdW": 4.28, "r²SCAN+rVV10": 4.5}, {"member": "N", "note": "At 0.0 Å the guest lies 0.9 Å off the site, beside or over the vacancy, rather than in it. At 3.9 Å the guest lies 2.0 Å off the site, beside or over the vacancy, rather than in it. The state at 0.8 Å isn't the lowest that was found. A structure with one of the film's atoms moved by over 1.5 Å lies 1.09 eV lower, in rev-vdW-DF2 on the structures' mesh, and such structures weren't sought for themselves.", "rev-vdW-DF2": 3.63, "RPBE": 3.87, "BEEF-vdW": 3.76, "r²SCAN+rVV10": 3.78}, {"member": "O", "note": "At 0.0 Å the guest lies 2.1 Å off the site, beside or over the vacancy, rather than in it. At 3.9 Å the guest lies 1.0 Å off the site, beside or over the vacancy, rather than in it. The state at 0.8 Å isn't the lowest that was found. A structure with the guest over 2.4 Å from the site lies 0.78 eV lower, in rev-vdW-DF2 on the structures' mesh, and such structures weren't sought for themselves. The state at 2.3 Å isn't the lowest that was found. A structure with the guest over 2.4 Å from the site lies 1.97 eV lower, in rev-vdW-DF2 on the structures' mesh, and such structures weren't sought for themselves.", "rev-vdW-DF2": 3.61, "RPBE": 3.93, "BEEF-vdW": 3.71, "r²SCAN+rVV10": 3.7}, {"member": "F", "note": "At 0.0 Å the guest lies 2.1 Å off the site, beside or over the vacancy, rather than in it. The state at 0.8 Å isn't the lowest that was found. A structure with the guest over 2.4 Å from the site lies 0.59 eV lower, in rev-vdW-DF2 on the structures' mesh, and such structures weren't sought for themselves. The state at 2.3 Å isn't the lowest that was found. A structure with the guest over 2.4 Å from the site lies 2.53 eV lower, in rev-vdW-DF2 on the structures' mesh, and such structures weren't sought for themselves.", "rev-vdW-DF2": 4.42, "RPBE": 4.66, "BEEF-vdW": 4.34, "r²SCAN+rVV10": 4.39}, {"member": "Mg"}, {"member": "Al", "BEEF-vdW": -0.8}, {"member": "Si"}, {"member": "P", "rev-vdW-DF2": 0.2}, {"member": "S", "note": "The state at 0.8 Å isn't the lowest that was found. A structure with the guest over 2.4 Å from the site lies 0.88 eV lower, in rev-vdW-DF2 on the structures' mesh, and such structures weren't sought for themselves. The state at 2.3 Å isn't the lowest that was found. A structure with the guest over 2.4 Å from the site lies 1.89 eV lower, in rev-vdW-DF2 on the structures' mesh, and such structures weren't sought for themselves.", "rev-vdW-DF2": 1.72, "RPBE": 2.26, "BEEF-vdW": 1.9, "r²SCAN+rVV10": 1.96}, {"member": "Cl", "note": "At 0.0 Å the guest lies 2.2 Å off the site, beside or over the vacancy, rather than in it. The state at 0.8 Å isn't the lowest that was found. A structure with the guest over 2.4 Å from the site lies 0.44 eV lower, in rev-vdW-DF2 on the structures' mesh, and such structures weren't sought for themselves. The state at 2.3 Å isn't the lowest that was found. A structure with the guest over 2.4 Å from the site lies 3.58 eV lower, in rev-vdW-DF2 on the structures' mesh, and such structures weren't sought for themselves.", "rev-vdW-DF2": 4.19, "RPBE": 4.76, "BEEF-vdW": 4.4, "r²SCAN+rVV10": 4.46}, {"member": "Sc"}, {"member": "Ti", "rev-vdW-DF2": -1.22, "RPBE": -1.17, "BEEF-vdW": -1.21, "r²SCAN+rVV10": -1.3}, {"member": "Mn", "note": "The state at 0.8 Å has a moment in r²SCAN+rVV10 that differs from rev-vdW-DF2's by over 0.8 μB, so that method's structure may differ too. The state at 2.3 Å has a moment in r²SCAN+rVV10 that differs from rev-vdW-DF2's by over 0.8 μB, so that method's structure may differ too. ", "rev-vdW-DF2": -3.9, "RPBE": -3.25, "BEEF-vdW": -3.34, "r²SCAN+rVV10": -3.47}, {"member": "Co", "note": "The state at 0.8 Å has a moment in r²SCAN+rVV10 that differs from rev-vdW-DF2's by over 0.8 μB, so that method's structure may differ too. The state at 2.3 Å has a moment in r²SCAN+rVV10 that differs from rev-vdW-DF2's by over 0.8 μB, so that method's structure may differ too. The state at 3.9 Å has a moment in r²SCAN+rVV10 that differs from rev-vdW-DF2's by over 0.8 μB, so that method's structure may differ too. The state at 3.9 Å has almost no net moment in rev-vdW-DF2, and a second start, from scratch, found no lower state.", "BEEF-vdW": 0.4}, {"member": "Ni"}, {"member": "Cu"}, {"member": "Zn"}, {"member": "Ga", "rev-vdW-DF2": -1.56, "RPBE": -1.27, "BEEF-vdW": -1.5, "r²SCAN+rVV10": -1.76}, {"member": "Ge"}, {"member": "As", "rev-vdW-DF2": 0.0, "BEEF-vdW": 0.04}, {"member": "Br", "note": "At 0.0 Å the guest lies 2.2 Å off the site, beside or over the vacancy, rather than in it. The state at 2.3 Å isn't the lowest that was found. A structure with the guest over 2.4 Å from the site lies 3.73 eV lower, in rev-vdW-DF2 on the structures' mesh, and such structures weren't sought for themselves.", "rev-vdW-DF2": 4.07, "RPBE": 4.67, "BEEF-vdW": 4.28, "r²SCAN+rVV10": 4.48}, {"member": "Zr"}, {"member": "Mo"}, {"member": "Rh", "rev-vdW-DF2": -0.02, "RPBE": -0.01, "BEEF-vdW": 0.0, "r²SCAN+rVV10": -0.02}, {"member": "Pd"}, {"member": "Ag", "rev-vdW-DF2": 1.68, "RPBE": 1.74, "BEEF-vdW": 1.77, "r²SCAN+rVV10": 1.75}, {"member": "In", "rev-vdW-DF2": -1.15, "RPBE": -0.73, "BEEF-vdW": -1.1, "r²SCAN+rVV10": -1.26}, {"member": "Sn", "RPBE": 0.7}, {"member": "Sb", "r²SCAN+rVV10": -0.6}, {"member": "I", "note": "At 0.0 Å the guest lies 1.3 Å off the site, beside or over the vacancy, rather than in it. The state at 2.3 Å isn't the lowest that was found. A structure with one of the film's atoms moved by over 1.5 Å lies 5.42 eV lower, in rev-vdW-DF2 on the structures' mesh, and such structures weren't sought for themselves.", "rev-vdW-DF2": 3.49, "RPBE": 4.1, "BEEF-vdW": 3.6, "r²SCAN+rVV10": 3.81}, {"member": "Hf", "rev-vdW-DF2": -0.9, "r²SCAN+rVV10": -1.0}, {"member": "Ta"}, {"member": "W"}, {"member": "Ir"}, {"member": "Pt", "rev-vdW-DF2": -0.02, "RPBE": -0.01, "BEEF-vdW": 0.04, "r²SCAN+rVV10": -0.03}]}, {"quantity": "the energy at the outer site over that at the inner, in eV", "methods_and_checks": ["Plane-wave PAW DFT in VASP 6.6.1, with its usual datasets at 450 eV. rev-vdW-DF2 made the structures, from the proposals of the learned potential PET-MAD. RPBE, BEEF-vdW and r²SCAN+rVV10 are single points on those, with all lengths scaled to each one's own lattice. The face is an ideal one, in a small cell with no other defect, and energies are electronic unless they say otherwise. The outer site is that element's outermost, and the inner one the deepest that was calculated on the same sublattice, each with its depth under the face's outermost atoms. B, C, N, O, P, S, the halogens, Ga, As, In and Sb are counted from their hydrides less H2, H from H2, Mn from its free atom, and the rest from their solids. Our check against measurements, mostly quoted ones, had only lone atoms in pure metals, with no halogen and only two on a lattice site. It added the interstitials' zero-point energies. For the deepest H's energy against the enthalpy of solution in the bulk, in 14 cases (H), rev-vdW-DF2 was off by a mean 0.11 eV (24% of their mean size), and by 21% in the changes between them, which met our mark. The first figure is 42% in RPBE, 52% in BEEF-vdW and 23% in r²SCAN+rVV10. For the face's state against the deepest, beside the enthalpy of segregation, in 15 cases (C, S, Si and H), rev-vdW-DF2 was off by a mean 0.29 eV (23% of their mean size), and by 56% in the changes between them, which missed our mark. The first figure is 25% in RPBE, 25% in BEEF-vdW and 30% in r²SCAN+rVV10. Those on a lattice site were off by 0.70 eV (50%) and 0.75 eV (79%), against measurements that we had marked beforehand as weak."], "members": [{"member": "H", "note": "At 0.0 Å the guest lies 1.8 Å off the site, at the side of the vacancy, whose own cost these energies include. At 3.9 Å the guest lies 1.4 Å off the site, at the side of the vacancy, whose own cost these energies include. The state at 0.8 Å isn't the lowest that was found. A structure with the guest over 2.4 Å from the site lies 0.06 eV lower, in rev-vdW-DF2 on the structures' mesh, and such structures weren't sought for themselves. The state at 2.3 Å isn't the lowest that was found. A structure with the guest over 2.4 Å from the site lies 0.27 eV lower, in rev-vdW-DF2 on the structures' mesh, and such structures weren't sought for themselves.", "rev-vdW-DF2": -2.51, "RPBE": -2.31, "BEEF-vdW": -2.46, "r²SCAN+rVV10": -2.55}, {"member": "B", "rev-vdW-DF2": -2.2, "RPBE": -2.05, "BEEF-vdW": -2.09, "r²SCAN+rVV10": -2.34}, {"member": "C", "note": "At 0.0 Å the guest lies 0.8 Å off the site, beside or over the vacancy, rather than in it. At 3.9 Å the guest lies 1.8 Å off the site, beside or over the vacancy, rather than in it.", "rev-vdW-DF2": -2.3, "RPBE": -1.99, "BEEF-vdW": -2.17, "r²SCAN+rVV10": -2.35}, {"member": "N", "note": "At 0.0 Å the guest lies 0.9 Å off the site, beside or over the vacancy, rather than in it. At 3.9 Å the guest lies 2.0 Å off the site, beside or over the vacancy, rather than in it. The state at 0.8 Å isn't the lowest that was found. A structure with one of the film's atoms moved by over 1.5 Å lies 1.09 eV lower, in rev-vdW-DF2 on the structures' mesh, and such structures weren't sought for themselves.", "rev-vdW-DF2": -2.64, "RPBE": -2.43, "BEEF-vdW": -2.61, "r²SCAN+rVV10": -2.67}, {"member": "O", "note": "At 0.0 Å the guest lies 2.1 Å off the site, beside or over the vacancy, rather than in it. At 3.9 Å the guest lies 1.0 Å off the site, beside or over the vacancy, rather than in it. The state at 0.8 Å isn't the lowest that was found. A structure with the guest over 2.4 Å from the site lies 0.78 eV lower, in rev-vdW-DF2 on the structures' mesh, and such structures weren't sought for themselves. The state at 2.3 Å isn't the lowest that was found. A structure with the guest over 2.4 Å from the site lies 1.97 eV lower, in rev-vdW-DF2 on the structures' mesh, and such structures weren't sought for themselves.", "rev-vdW-DF2": -3.47, "RPBE": -3.52, "BEEF-vdW": -3.48, "r²SCAN+rVV10": -3.51}, {"member": "F", "note": "At 0.0 Å the guest lies 2.1 Å off the site, beside or over the vacancy, rather than in it. The state at 0.8 Å isn't the lowest that was found. A structure with the guest over 2.4 Å from the site lies 0.59 eV lower, in rev-vdW-DF2 on the structures' mesh, and such structures weren't sought for themselves. The state at 2.3 Å isn't the lowest that was found. A structure with the guest over 2.4 Å from the site lies 2.53 eV lower, in rev-vdW-DF2 on the structures' mesh, and such structures weren't sought for themselves.", "rev-vdW-DF2": -4.75, "RPBE": -4.76, "BEEF-vdW": -4.67, "r²SCAN+rVV10": -4.83}, {"member": "Mg", "rev-vdW-DF2": -1.95, "RPBE": -1.63, "BEEF-vdW": -1.7, "r²SCAN+rVV10": -1.96}, {"member": "Al", "rev-vdW-DF2": -1.29, "RPBE": -1.01, "BEEF-vdW": -1.02, "r²SCAN+rVV10": -1.28}, {"member": "Si", "rev-vdW-DF2": -1.73, "RPBE": -1.54, "BEEF-vdW": -1.51, "r²SCAN+rVV10": -1.81}, {"member": "P", "rev-vdW-DF2": -2.9, "RPBE": -2.8, "BEEF-vdW": -2.76, "r²SCAN+rVV10": -3.11}, {"member": "S", "note": "The state at 0.8 Å isn't the lowest that was found. A structure with the guest over 2.4 Å from the site lies 0.88 eV lower, in rev-vdW-DF2 on the structures' mesh, and such structures weren't sought for themselves. The state at 2.3 Å isn't the lowest that was found. A structure with the guest over 2.4 Å from the site lies 1.89 eV lower, in rev-vdW-DF2 on the structures' mesh, and such structures weren't sought for themselves.", "rev-vdW-DF2": -3.89, "RPBE": -3.74, "BEEF-vdW": -3.74, "r²SCAN+rVV10": -4.17}, {"member": "Cl", "note": "At 0.0 Å the guest lies 2.2 Å off the site, beside or over the vacancy, rather than in it. The state at 0.8 Å isn't the lowest that was found. A structure with the guest over 2.4 Å from the site lies 0.44 eV lower, in rev-vdW-DF2 on the structures' mesh, and such structures weren't sought for themselves. The state at 2.3 Å isn't the lowest that was found. A structure with the guest over 2.4 Å from the site lies 3.58 eV lower, in rev-vdW-DF2 on the structures' mesh, and such structures weren't sought for themselves.", "rev-vdW-DF2": -5.47, "RPBE": -5.62, "BEEF-vdW": -5.55, "r²SCAN+rVV10": -5.85}, {"member": "Sc", "rev-vdW-DF2": -1.63, "RPBE": -1.43, "BEEF-vdW": -1.4, "r²SCAN+rVV10": -1.69}, {"member": "Ti", "RPBE": -0.29, "BEEF-vdW": -0.29}, {"member": "Mn", "note": "The state at 0.8 Å has a moment in r²SCAN+rVV10 that differs from rev-vdW-DF2's by over 0.8 μB, so that method's structure may differ too. The state at 2.3 Å has a moment in r²SCAN+rVV10 that differs from rev-vdW-DF2's by over 0.8 μB, so that method's structure may differ too. ", "BEEF-vdW": -0.5}, {"member": "Co", "note": "The state at 0.8 Å has a moment in r²SCAN+rVV10 that differs from rev-vdW-DF2's by over 0.8 μB, so that method's structure may differ too. The state at 2.3 Å has a moment in r²SCAN+rVV10 that differs from rev-vdW-DF2's by over 0.8 μB, so that method's structure may differ too. The state at 3.9 Å has a moment in r²SCAN+rVV10 that differs from rev-vdW-DF2's by over 0.8 μB, so that method's structure may differ too. The state at 3.9 Å has almost no net moment in rev-vdW-DF2, and a second start, from scratch, found no lower state.", "RPBE": -0.4}, {"member": "Ni", "BEEF-vdW": -0.64, "r²SCAN+rVV10": -0.62}, {"member": "Cu", "rev-vdW-DF2": -1.18, "RPBE": -1.08, "BEEF-vdW": -1.14, "r²SCAN+rVV10": -1.12}, {"member": "Zn", "rev-vdW-DF2": -1.63, "RPBE": -1.47, "BEEF-vdW": -1.53, "r²SCAN+rVV10": -1.56}, {"member": "Ga", "rev-vdW-DF2": -1.86, "RPBE": -1.67, "BEEF-vdW": -1.7, "r²SCAN+rVV10": -1.83}, {"member": "Ge", "rev-vdW-DF2": -2.37, "RPBE": -2.17, "BEEF-vdW": -2.19, "r²SCAN+rVV10": -2.4}, {"member": "As", "rev-vdW-DF2": -3.2, "RPBE": -3.06, "BEEF-vdW": -3.02, "r²SCAN+rVV10": -3.4}, {"member": "Br", "note": "At 0.0 Å the guest lies 2.2 Å off the site, beside or over the vacancy, rather than in it. The state at 2.3 Å isn't the lowest that was found. A structure with the guest over 2.4 Å from the site lies 3.73 eV lower, in rev-vdW-DF2 on the structures' mesh, and such structures weren't sought for themselves.", "rev-vdW-DF2": -5.68, "RPBE": -5.81, "BEEF-vdW": -5.74, "r²SCAN+rVV10": -6.18}, {"member": "Zr", "rev-vdW-DF2": -1.31, "RPBE": -1.1, "r²SCAN+rVV10": -1.38}, {"member": "Mo", "rev-vdW-DF2": 0.12, "r²SCAN+rVV10": 0.1}, {"member": "Rh", "r²SCAN+rVV10": -0.42}, {"member": "Pd", "rev-vdW-DF2": -1.11, "RPBE": -1.14, "BEEF-vdW": -1.18, "r²SCAN+rVV10": -1.13}, {"member": "Ag", "rev-vdW-DF2": -2.02, "RPBE": -2.04, "BEEF-vdW": -2.08, "r²SCAN+rVV10": -2.04}, {"member": "In", "rev-vdW-DF2": -2.78, "RPBE": -2.59, "BEEF-vdW": -2.6, "r²SCAN+rVV10": -2.79}, {"member": "Sn", "rev-vdW-DF2": -3.02, "RPBE": -2.78, "BEEF-vdW": -2.77, "r²SCAN+rVV10": -3.05}, {"member": "Sb", "rev-vdW-DF2": -3.52, "RPBE": -3.28, "BEEF-vdW": -3.21, "r²SCAN+rVV10": -3.64}, {"member": "I", "note": "At 0.0 Å the guest lies 1.3 Å off the site, beside or over the vacancy, rather than in it. The state at 2.3 Å isn't the lowest that was found. A structure with one of the film's atoms moved by over 1.5 Å lies 5.42 eV lower, in rev-vdW-DF2 on the structures' mesh, and such structures weren't sought for themselves.", "rev-vdW-DF2": -5.6, "RPBE": -5.53, "BEEF-vdW": -5.45, "r²SCAN+rVV10": -6.02}, {"member": "Hf", "RPBE": -0.77, "BEEF-vdW": -0.7}, {"member": "Ta", "rev-vdW-DF2": -0.09, "RPBE": 0.05, "BEEF-vdW": 0.12, "r²SCAN+rVV10": -0.09}, {"member": "W", "BEEF-vdW": 0.5}, {"member": "Ir", "rev-vdW-DF2": -0.09, "RPBE": -0.12, "BEEF-vdW": -0.11, "r²SCAN+rVV10": -0.11}, {"member": "Pt", "RPBE": -0.85, "BEEF-vdW": -0.87, "r²SCAN+rVV10": -0.85}]}]}